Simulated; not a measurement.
{"formula": "Ca2Ag3TaO6", "space_group": "C2/m", "property": "dielectric response", "method": {"name": "r²SCAN perturbation theory, at 0 K", "program": "dft", "known_error": "In our tests against measurements, in r²SCAN, electronic permittivities under 5, in transition metals' compounds, were typically 10% off (4 crystals), and static ones under 20 were 4% off (85, mostly measured at room temperature)."}, "notes": ["The indices and the reflectance, at normal incidence, hold well below the gap and above the vibrations, and the polarisability is by Clausius and Mossotti's relation. A single permittivity is a mean over directions, and the single index and the reflectance follow from the mean electronic permittivity. The principal indices are listed lowest first, and the birefringence is their spread.", "Tensors have x along a and y in the plane of a and b, and a Born tensor is that of the atom at its site's listed position, with a row for each direction of the field. An element's sites are numbered in the structure's order.", "The listed frequencies are harmonic, at Γ and transverse, with each degenerate set given once. Stability away from Γ wasn't calculated.", "The values leave out spin–orbit coupling.", "The remaining notes are on the crystal's structure and ground state.", "r²SCAN puts Cu's and Ag's filled d levels too high, so such a compound's gap is typically 0.8 to 1.5 eV too narrow, and can close."], "caution": "Some of these results are doubtful; see the notes after them.", "values": {"static_permittivity": 10.5, "electronic_permittivity": 4.89, "ionic_permittivity": 5.65, "refractive_index": 2.21, "principal_refractive_indices": [2.194, 2.202, 2.235], "birefringence": 0.041, "reflectance_below_the_gap": 0.142, "electronic_polarisability_Å3_per_formula_unit": 24.7, "static_permittivity_tensor": [[11.7, 0, -0.01], [0, 10.9, 0], [-0.01, 0, 9.06]], "electronic_permittivity_tensor": [[4.85, 0, 0], [0, 4.81, 0], [0, 0, 5.0]], "born_charges_e": [{"site": "Ag1", "mean": 0.95, "tensor": [[0.62, 0, 0.51], [0, 0.38, 0], [0.24, 0, 1.86]]}, {"site": "Ag2", "mean": 0.95, "tensor": [[0.44, 0, -0.28], [0, 0.52, 0], [-0.15, 0, 1.87]]}, {"site": "Ca", "mean": 2.42, "tensor": [[2.68, 0, 0.01], [0, 2.72, 0], [0.01, 0, 1.88]]}, {"site": "Ta", "mean": 6.76, "tensor": [[6.76, 0, -0.02], [0, 6.48, 0], [0.02, 0, 7.04]]}, {"site": "O1", "mean": -2.42, "tensor": [[-2.95, 0, -0.76], [0, -1.56, 0], [-1.09, 0, -2.74]]}, {"site": "O2", "mean": -2.41, "tensor": [[-1.93, 0.57, 0.39], [0.54, -2.56, -0.58], [0.55, -0.89, -2.73]]}], "infrared_active_frequencies_cm-1": [52, 59, 85, 85, 112, 139, 253, 259, 260, 325, 326, 339, 361, 366, 409, 530, 562, 588], "permittivity_that_each_adds": [0.02, 0.01, 0.0, 0.01, 0.06, 0.17, 0.11, 0.02, 0.0, 1.83, 1.38, 0.48, 0.15, 0.03, 0.0, 1.17, 0.11, 0.11], "other_optical_frequencies_cm-1": [40, 75, 109, 139, 286, 296, 296, 312, 344, 421, 430, 513, 568, 586, 743], "highest_polar_longitudinal_frequency_cm-1": 693}, "structure": {"cell": {"a": 5.827, "b": 10.102, "c": 6.546, "beta": 107.6}, "sites": [["Ag", "2a", 0, 0, 0], ["Ag", "4g", 0, 0.3477, 0], ["Ca", "4h", 0, 0.1667, 0.5], ["Ta", "2d", 0, 0.5, 0.5], ["O", "4i", 0.1522, 0, 0.3289], ["O", "8j", 0.0871, 0.3547, 0.3299]], "relaxed_in": "r²SCAN", "starting_structure": "a guess, made by putting other elements into another crystal's structure, and relaxing or resizing it with learned potentials"}, "ground_state": {"method": "r²SCAN", "program": "dft", "energy_above_hull_meV_per_atom": 0, "magnetic_order": "none"}, "notes_on_the_results": {"notes": ["The k-mesh may be coarse for the vibrations. It wasn't refined further, since a small error in their forces would change the static permittivity by under 4%.", "Of the 5.65 that the ions add to the mean permittivity, 1.83 comes from the vibration at 325 cm⁻¹ (kinetic energy 71% O and 24% Ca), 1.38 from that at 326 cm⁻¹ (77% O and 19% Ca) and 1.17 from that at 530 cm⁻¹ (87% O). The lowest vibration that adds 0.1 or more is at 139 cm⁻¹ (78% Ag and 17% O), and adds 0.17. The polar vibrations' mean frequency, weighted by what each adds and taken over inverse squares, is 328 cm⁻¹. That leaves out those under 139 cm⁻¹, which together add only 0.09.", "The lowest optical vibration's kinetic energy is 90% Ag, and the highest one's 100% O.", "The structure's symmetry forbids piezoelectricity."]}, "run_times": {"this_property": ["r²SCAN DFPT Γ-point phonons, permittivity and Born charges with their ground state (12 atoms, 100 k-points, further k-points of its own for the field's response): 26 s on 16 vCPUs (AMD EPYC)."]}}